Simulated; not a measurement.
{"formula": "La2Mg2In3", "space_group": "Cmcm", "property": "plasma frequency and Fermi velocity", "method": {"name": "r²SCAN", "program": "The DFT code and BoltzTraP2 26.3.1", "known_error": "In our tests on 28 metals, its plasma frequencies missed the measured ones by 13% in the median and were mostly too high, most of all in the magnets Fe and FeSn, at 1.7 and 2.6 times the measured."}, "notes": ["BoltzTraP2 interpolated the bands from 268 irreducible k-points. The sums over the Fermi surface are at 300 K, without spin–orbit coupling. The plasma frequency is Drude's, unscreened. All electrons are taken to have one mean free path λ, which isn't calculated. Correlations that make electrons heavier are left out."], "structure": {"cell": {"a": 4.786, "b": 20.904, "c": 7.865}, "sites": [["La", "4c", 0, 0.0504, 0.25], ["La", "4c", 0, 0.8455, 0.25], ["Mg", "8f", 0, 0.3097, 0.5569], ["In", "4c", 0, 0.2234, 0.25], ["In", "8f", 0, 0.4388, 0.069]], "relaxed_in": "r²SCAN", "starting_structure": "a calculated one from the Alexandria database"}, "values": {"plasma_frequency_eV": 2.3, "rms_fermi_velocity_1e5_m_per_s": 4.17, "resistivity_times_mean_free_path_1e-16_ohm_m2": 40.9, "lowest_plasma_frequency_eV": 1.63, "highest_plasma_frequency_eV": 3.15, "resistivity_times_mean_free_path_along_best_axis_1e-16_ohm_m2": 21.9, "resistivity_times_mean_free_path_along_worst_axis_1e-16_ohm_m2": 79.0}, "ground_state": {"method": "r²SCAN", "program": "dft", "energy_above_hull_meV_per_atom": 9, "magnetic_order": "none"}, "notes_on_the_results": {"notes": ["The plasma frequency is 3.15 eV along a, 1.83 along b and 1.63 along c, with a root mean square of 2.30. On their own k-mesh, these sums have 0.33 states per eV and atom at the Fermi level.", "The resistivity times λ is 21.9 × 10⁻¹⁶ Ω m² along a, 66.5 along b and 79.0 along c, with a harmonic mean of 40.9."]}, "run_times": {"this_property": ["r²SCAN single point with band energies, 5 runs (14 atoms, 135 k-points): from 15 s (bands at 42 k-points) to 40 s (bands at 320 k-points) on 16 vCPUs (AMD EPYC), summing to 2.3 min.", "BoltzTraP2, band interpolation and Boltzmann transport, 3 runs (14 atoms, 9 bands): from 3 s (42 irreducible k-points) to 3 s (268 irreducible k-points) on 4 vCPUs (AMD EPYC), summing to 9 s.", "Together these used 38 vCPU-minutes."]}}